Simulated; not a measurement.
{"title": "The binding of F–O pairs in Cu", "host": {"structure": "face-centred cubic", "space_group": "Fm-3m (225)", "sites_in_the_supercell": 108, "its_shortest_side_Å": 10.7}, "method": "Plane-wave PAW DFT in VASP 6.6.1, at 0 K and with no zero-point energy, in one periodic supercell of the ideal crystal. The learned potential PET-MAD proposed starts, and r²SCAN relaxed them. PBEsol and RPBE are single points on those structures, scaled to each one's own volume, and might themselves prefer others. All three share r²SCAN's corrections for a denser k-mesh and for elastic images. Relaxations were at a fixed lattice, at 420 eV on a 2×2×2 shifted mesh. The pairs' began shaken, and any symmetry that they nearly ended with was then made exact. The guests' values are from final single points at 500 eV, on a 4×4×4 shifted mesh, with Gaussian smearing of 0.2 eV extrapolated to none. The denser mesh is 6×6×6 shifted, with r²SCAN's density held, so VASP warns of its stress and forces, which aren't used. The potential relaxed 44 placings of the pair, and r²SCAN 3 of those: the nearest few, and the potential's lowest. So a lower form, or a bound one further apart, can have been missed. Sites are compared without the correction for images, with a replaced atom going to the bulk. No run with a guest had spin.", "definitions": "A binding energy is the total energy of the two lone guests' cells, less that of the pair's cell and the perfect one, so it's positive where they attract. It's corrected for each cell's elastic energy with its periodic images, by point dipoles in an anisotropic continuum, from r²SCAN's stresses and stiffness in all three methods. Each guest is on the site that r²SCAN found lowest for it alone, of those listed as tried, and may shift in a pair. Only the lowest place of each sort is given, and another, such as a second kind of void, can lie within 0.03 eV. The host lacks only the atoms that the guests replace. No further vacancy, antisite or third guest takes part, and nothing precipitates, though any of those may lie far lower. Spins are collinear, with no spin–orbit coupling. A relaxation volume is that by which the free crystal would swell, and a moment is that in the atom's own sphere. A guest's neighbours are the host's atoms up to 0.35 Å beyond its nearest. A lone guest's offset of under 0.1 Å from its site may only be left from a shaken start.", "lab_check": "Pairs of a substitutional and an interstitial guest missed our mark against measurements. For O with Ti, V and Ta in Nb, r²SCAN binds too weakly by 0.19, 0.14 and 0.24 eV (27, 25 and 80%), so its mean error is 37% of their mean binding, where the mark was 30%. The signs and the order are right. Those measurements (Lauf and Altstetter, Acta Metall. 27, 1979) rest on a model of trapping in alloys of a few per cent. No other host, and no interstitial but O, was checked.", "known_errors": "The cell's size is probably the largest error. Going from 108 to 256 atoms moved r²SCAN's binding energy of the closest pair by 0.004 eV (2%) for Al–Al in Cu and 0.005 (10%) for Cu–Cu in Al, but by 0.08 (48%) for Ti–O in Al, whose greatest fell by 0.06 (60%). So one of under about 0.1 eV may be the cell's, even where the methods agree. Relaxing at the coarser settings can leave 0.02 eV, which is 20% of a weak binding of 0.1 eV. In five cases, denser meshes moved r²SCAN's by up to 0.024 eV (at most 14% of a case's largest), and the other two methods', with the shared correction, by up to 0.04 (at most 42%). In two, a higher cutoff with harder datasets moved them by up to 0.008 eV (5%). Those tests moved a lone guest's relaxation volume by up to 1.3 Å³ (20%). A harder search with the same potential, from another seed, found no lower pair in 6 of 6 cases. All these tests were in Al or Cu, but for one of the self-consistent mesh in Mo. Halving the smearing moves a binding energy by 0.005 eV on average (5% of a weak one), and by up to 0.025. No second code has repeated these values.", "host's_volume_per_atom_Å³": {"r²SCAN": 11.39, "PBEsol": 11.31, "RPBE": 12.41}, "lone_guests_in_r²SCAN": {"F": {"site": "in place of Cu", "other_sites_tried_eV_above_it": {"between the sites": 0.93}, "neighbours_Å": "1 Cu at 2.26, 2 Cu at 2.35, 1 Cu at 2.45, 2 Cu at 2.49", "off_its_site_Å": 0.36, "Bader_charge": -0.75, "relaxation_volume_Å³": 0.9, "principal_elastic_dipoles_eV": [0.8, 0.9, 1.0]}, "O": {"site": "between the sites", "other_sites_tried_eV_above_it": {"off-centre in a vacancy of Cu": 0.25}, "neighbours_Å": "6 Cu at 1.97", "Bader_charge": -1.14, "relaxation_volume_Å³": 11.6, "principal_elastic_dipoles_eV": [11.8, 11.8, 11.8]}}, "pairs": [{"distance_Å": 2.48, "binding_energy_eV": {"r²SCAN": 0.765, "PBEsol": 0.737, "RPBE": 0.631}, "of_which_the_corrections_eV": {"for_images": 0.0, "to_the_densest_mesh": 0.012}, "r²SCAN": {"shared_neighbours": 0, "change_in_relaxation_volume_Å³": -1.2, "host's_largest_move_Å": 0.15, "F": {"neighbours_Å": "4 Cu at 2.14", "off_its_site_Å": 0.8, "Bader_charge": -0.74}, "O": {"neighbours_Å": "4 Cu at 1.94, 1 Cu at 2.00", "Bader_charge": -1.08}}}, {"distance_Å": 2.73, "binding_energy_eV": {"r²SCAN": 0.368, "PBEsol": 0.315, "RPBE": 0.301}, "of_which_the_corrections_eV": {"for_images": 0.004, "to_the_densest_mesh": 0.014}, "r²SCAN": {"shared_neighbours": 2, "change_in_relaxation_volume_Å³": -0.1, "host's_largest_move_Å": 0.26, "F": {"neighbours_Å": "1 Cu at 2.21, 1 Cu at 2.27, 1 Cu at 2.34, 1 Cu at 2.39, 1 Cu at 2.52", "off_its_site_Å": 0.5, "Bader_charge": -0.76}, "O": {"neighbours_Å": "3 Cu at 1.93, 1 Cu at 2.02, 2 Cu at 2.03", "Bader_charge": -1.14}}}, {"distance_Å": 3.26, "binding_energy_eV": {"r²SCAN": 0.081, "PBEsol": 0.035, "RPBE": 0.058}, "of_which_the_corrections_eV": {"for_images": 0.013, "to_the_densest_mesh": 0.003}, "r²SCAN": {"shared_neighbours": 1, "change_in_relaxation_volume_Å³": 1.0, "host's_largest_move_Å": 0.32, "F": {"neighbours_Å": "1 Cu at 2.17, 1 Cu at 2.18, 2 Cu at 2.21", "off_its_site_Å": 0.67, "Bader_charge": -0.76}, "O": {"neighbours_Å": "1 Cu at 1.92, 1 Cu at 1.94, 2 Cu at 1.97, 1 Cu at 2.04, 1 Cu at 2.05", "Bader_charge": -1.14}}}], "greatest_binding_energy_of_these_eV": {"r²SCAN": 0.765, "PBEsol": 0.737, "RPBE": 0.631}, "the_methods'_agreement": {"the_closest_form": "attracts in r²SCAN, PBEsol and RPBE", "each_method's_lowest_form": "attracts in r²SCAN, PBEsol and RPBE", "methods_that_prefer_another_form_than_r²SCAN's_by_over_0.02_eV": "none"}, "pairing_constant": {"about": "The number of pairs over the product of the lone guests' numbers, all three counted per host atom, in a dilute solution at equilibrium. It's summed over the listed forms that bind, each by its number of orientations, and has no vibrational or magnetic entropy, so it's good only to an order of magnitude at best. It's less sure where a lone guest rattles on its site, as F does in Cu, whose 24 orientations could as well count as one. The guests may not move fast enough to reach it.", "log10_at_100_°C": {"r²SCAN": 9.7, "PBEsol": 9.4, "RPBE": 7.9}, "log10_at_400_°C": {"r²SCAN": 5.1, "PBEsol": 4.9, "RPBE": 4.1}}, "atoms_near_r²SCAN's_lowest_pair_Å": "F 0.00 0.00 0.00; O 2.48 0.00 0.00; Cu 2.59 1.93 0.00; Cu 2.59 0.00 1.93; Cu 2.59 -1.93 0.00; Cu 2.59 0.00 -1.93; Cu 4.48 0.00 0.00; Cu -1.02 1.88 0.00; Cu -1.02 0.00 1.88; Cu -1.02 -1.88 0.00; Cu -1.02 0.00 -1.88; Cu 0.80 1.85 1.85; Cu 0.80 -1.85 1.85; Cu 0.80 1.85 -1.85; Cu 0.80 -1.85 -1.85; Cu -2.83 0.00 0.00; Cu 4.39 1.81 1.81; Cu 4.39 -1.81 1.81; Cu 4.39 1.81 -1.81; Cu 4.39 -1.81 -1.81", "doubts": ["Some of these results are doubtful; see the notes after them."], "notes_on_the_results": {"doubts": ["r²SCAN's binding energy is still +0.08 eV in the farthest form, so further shells, and the guests' periodic images, may matter too."]}, "run_times": ["a reference's energy against its size, by r²SCAN in VASP (1 atoms): 138 s on 32 vCPUs (AMD EPYC).", "a reference's energy against its size, by PBEsol in VASP (1 atoms): 50 s on 32 vCPUs (AMD EPYC).", "a reference's energy against its size, by RPBE in VASP (1 atoms): 55 s on 32 vCPUs (AMD EPYC).", "a relaxation by r²SCAN at the quick settings, in VASP, 12 runs (108 to 109 atoms): 539 to 3,166 s each on 32 vCPUs (AMD EPYC, Intel Xeon).", "the strained host, for its stiffness, by r²SCAN in VASP, 6 runs (1 atoms): 391 to 592 s each on 32 vCPUs (AMD EPYC).", "tests of the perfect cell for a distortion and a moment, by r²SCAN in VASP (108 atoms): 4,659 s on 32 vCPUs (AMD EPYC).", "a single point by r²SCAN at the final settings, and on a denser mesh with its density held, in VASP, 10 runs (108 to 109 atoms): 1,331 to 15,384 s each on 32 vCPUs (AMD EPYC, Intel Xeon).", "a search with the learned potential PET-MAD, 9 runs: 43 to 340 s each on 8 vCPUs (AMD EPYC, Intel Xeon).", "a single point by PBEsol at the final settings, in VASP, 6 runs (108 to 109 atoms): 366 to 4,337 s each on 32 vCPUs (AMD EPYC, Intel Xeon).", "a single point by RPBE at the final settings, in VASP, 6 runs (108 to 109 atoms): 449 to 6,159 s each on 32 vCPUs (AMD EPYC, Intel Xeon)."]}